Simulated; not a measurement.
{"formula": "SbTeSe3", "space_group": "P2_1/m", "property": "surface energy and work function", "of": {"face": "(1 1 0)", "termination": "Se, with 2 Se at 0.57 Å beneath it as cut"}, "method": {"name": "r²SCAN+rVV10 on a slab", "program": "dft", "known_error": "In our r²SCAN tests, work functions were 0.2 eV too low on average and up to 0.7 (37 faces of 16 crystals), and five elements' mean surface energies within 21% of measurement; compounds' are untested."}, "notes": ["The surface stress is rough: in our test on one face of a metal, it went from 0.8 to 1.9 N/m with the mesh and the thickness.", "Layers, chains or molecules can stay where the learned potential left them, with forces under the limit, so the outer atoms' moves are unsure.", "The cut parts a slightly buckled plane of atoms, and a face that ends in the whole plane can have very different values.", "The slab is bare and stoichiometric. A learned potential (PET-OMat) chose its cut and starting positions, from which r²SCAN+rVV10 relaxed it, with its middle held. A reconstruction may have been missed, and no other thickness was tried.", "The values leave out spin–orbit coupling."], "caution": "Some of these results are doubtful; see the notes after them.", "structure": {"cell": {"a": 6.328, "b": 4.156, "c": 11.437, "beta": 97.55}, "sites": [["Sb", "2e", 0.257, 0.25, 0.0108], ["Te", "2e", 0.3717, 0.25, 0.3581], ["Se", "2e", 0.5635, 0.25, 0.834], ["Se", "2e", 0.7341, 0.25, 0.4579], ["Se", "2e", 0.9243, 0.25, 0.1348]], "relaxed_in": "r²SCAN+rVV10", "starting_structure": "a calculated one from the Alexandria database", "slab": {"atoms": 40, "thickness_A": 13.9, "surface_cell": {"a": 7.57, "b": 11.44, "gamma": 96.3}}}, "values": {"surface_energy_J_per_m2": null, "work_function_eV": 4.85, "tensile_surface_stress_averaged_over_directions_N_per_m": -0.3, "outer_atoms_move_out_from_slab_middle_A": {"Se": -0.14}}, "ground_state": {"method": "r²SCAN+rVV10", "program": "dft", "energy_above_hull_meV_per_atom": 109, "magnetic_order": "none"}, "notes_on_the_results": {"notes": ["Relaxed in a learned potential, the crystal would itself distort in this face's cell. That may have lowered the surface energy by up to 0.03 J/m², so it isn't given as a value. The slab's free planes may have distorted too, so its other values are less sure.", "The cut breaks 4.6 Sb–Se (2.81 to 2.87 Å) bonds per nm², besides 4.6 Te–Se (3.09 Å) contacts, for the two new faces together.", "Another cut of this face, which the learned potential puts about as low or lower, wasn't calculated to the end or failed a check."]}, "run_times": {"this_property": ["The learned potential PET-OMat, first guess at the structure, which DFT may not use (10 atoms): 9 s on 4 vCPUs (AMD EPYC).", "The learned potential PET-OMat, screening and relaxations of candidate slabs, 3 runs (at most 112 atoms): from 3.4 min (1 face) to 5.7 min (14 faces) on 16 vCPUs, summing to 13 min.", "r²SCAN+rVV10 relaxation in a fixed cell, 4 runs (cell with vacuum): from 64 s (30 atoms, 27 k-points, 9 steps) to 3.4 min (40 atoms, 30 k-points, 11 steps) on 16 vCPUs, summing to 9.1 min.", "r²SCAN+rVV10 single point, 4 runs (cell with vacuum): from 45 s (30 atoms, 65 k-points) to 96 s (40 atoms, 40 k-points) on 16 vCPUs (AMD EPYC), summing to 4.9 min.", "r²SCAN+rVV10 single point, 4 runs: from 34 s (20 atoms, 378 k-points) to 1.7 min (40 atoms, 63 k-points, cell with vacuum) on 16 vCPUs, summing to 3.9 min.", "r²SCAN+rVV10 single point, 2 runs: 81 s (10 atoms, 780 k-points) and 2.7 min (20 atoms, 117 k-points, cell with vacuum) on 4 vCPUs (AMD EPYC).", "r²SCAN+rVV10 relaxation in a fixed cell, 2 runs (cell with vacuum, 8 steps): 66 s (20 atoms, 54 k-points) and 3.0 min (40 atoms, 30 k-points) on 16 vCPUs.", "Together these used 9.5 vCPU-hours.", "These runs were for 6 cuts of its faces together."]}}